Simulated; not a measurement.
{"formula": "Cs2BeVS4", "space_group": "Fddd", "property": "magnetic ground state among collinear orders", "method": {"name": "r²SCAN+rVV10", "program": "dft", "known_error": "On metals of V to Ni other than oxides and halides in our tests, it told rightly whether a magnet has a net moment or is an antiferromagnet in 82 of 96, made strong magnets' net moments 14% too large on average, and gave moments to 13 of 22 that have no magnetic order. Its competing phases and elements may have used any of our builds. Put on one zero, their energies agreed within 0.13 meV per atom in nine of ten, but about one magnetic run in fifty ended in another state."}, "notes": ["The moments are spins alone, and a site's is that within a sphere whose radius is about 0.4 of its atom's shortest bond.", "The polarisation is averaged over about 0.1 eV.", "Without a U, r²SCAN+rVV10 can turn an insulating sulfide or selenide with moments into a metal, as r²SCAN did GaV₄S₈ in our tests, though most such metals had no gap in HSE06 either.", "r²SCAN+rVV10 can give a metal moments that are too large, or that the real one lacks, and can choose the wrong order."], "caution": "Some of these results are doubtful; see the notes after them.", "values": {"magnetic_order": "ferromagnetic", "kind_of_order_is_decided_in_this_method": false, "net_moment_μB_per_formula_unit": 1.0, "magnetisation_T": 0.051, "site_moments_μB": {"V": 0.94}, "spin_polarisation_at_fermi_level_percent": 100, "whole_band_gap_of_the_insulating_spin_eV": 2.75, "list_of_orders": [{"order": "parallel spins", "energy_meV_per_magnetic_atom": 0}, {"order": "spins opposed in none of the V–V pairs at 5.47 Å, half at 7.12 Å and all at 7.35 Å", "energy_meV_per_magnetic_atom": 0.5}, {"order": "spins opposed in none of the V–V pairs at 5.47 Å, half at 7.12 Å and none at 7.35 Å", "energy_meV_per_magnetic_atom": 0.5}, {"order": "spins opposed in none of the V–V pairs at 5.47 Å, all at 7.12 Å and none at 7.35 Å", "energy_meV_per_magnetic_atom": 0.8}, {"order": "spins opposed in all of the V–V pairs at 5.47 Å, 1/4 at 7.12 Å and half at 7.35 Å", "energy_meV_per_magnetic_atom": 11.8}]}, "structure": {"origin_choice": 2, "cell": {"a": 5.473, "b": 13.649, "c": 24.389}, "sites": [["Cs", "16g", 0.125, 0.125, 0.3008], ["Be", "8a", 0.125, 0.125, 0.125], ["V", "8b", 0.125, 0.125, 0.625], ["S", "32h", 0.1151, 0.2872, 0.4232]], "relaxed_in": "r²SCAN+rVV10", "starting_structure": "a calculated one from the Alexandria database"}, "ground_state": {"method": "r²SCAN+rVV10", "program": "dft", "energy_above_hull_meV_per_atom": 46}, "notes_on_the_results": {"notes": ["By their coarse meshes of k-points, the list's energies can be several meV off.", "The magnetic order is undecided, since the lowest states are too close to rank with confidence. One of them has opposed spins and no net moment, and the values are for another.", "This is the lowest state found from seven collinear starts. The list's distances and energies, per V, are from rougher runs with fewer k-points, on the structure relaxed from parallel spins. With the full k-points, and relaxed only where that promised a gain, the best other state lies 0.4 meV per V higher. The list leaves out further states, from +12.4 up.", "It is a half-metal, with its gap in the minority spin."]}}